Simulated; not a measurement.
{"material": "amorphous Nb₃₇La₃₆Hf₂₇ oxide", "nominal_atomic_percent": {"Hf": 8.99, "La": 11.98, "Nb": 12.31, "O": 66.72}, "how_its_cells_were_made": "The learned potential PET-MAD-S 1.6 cooled 6 melts of about 99 atoms (starting temperature 4200 to 4500 K) at 92 to 99 K/ps, with its pressure corrected to DFT's, to 45% of their starting temperature, and then to 300 K in a few ps. VASP, in r²SCAN+rVV10 without spin, then relaxed each glass's atoms and volume at 0 K. Springs kept the hot anions from pairing. So fast a quench leaves more disorder than a real glass has, and the composition may really crystallise or unmix.", "cell": "Number 2 of 6. One cell's values scatter about the glass's.", "atoms_in_the_cell": {"Hf": 9, "La": 12, "Nb": 12, "O": 66}, "structure": {"method": "A learned potential's quench, last relaxed in r²SCAN+rVV10 by our DFT code.", "cubic_cell_side_angstrom": 11.136, "positions_angstrom": {"Hf": [[5.95, 8.86, 4.09], [3.77, 0.02, 5.23], [9.92, 6.23, 10.13], [10.93, 4.55, 5.53], [0.05, 8.8, 8.8], [4.61, 1.39, 2.64], [5.16, 11.13, 10.82], [9.0, 3.34, 10.35], [1.22, 8.32, 5.79]], "La": [[6.56, 6.56, 1.5], [3.11, 9.35, 1.85], [5.47, 2.43, 7.96], [9.11, 7.7, 5.87], [1.35, 3.72, 1.97], [5.57, 6.23, 8.92], [10.85, 8.17, 2.08], [0.38, 0.5, 3.93], [0.21, 0.24, 0.14], [1.73, 4.9, 8.91], [9.57, 0.77, 7.86], [6.28, 4.65, 4.76]], "Nb": [[9.5, 5.23, 2.08], [3.28, 6.37, 3.63], [5.87, 10.02, 7.58], [2.38, 0.69, 8.17], [8.36, 4.08, 7.3], [7.63, 0.96, 5.01], [3.1, 8.67, 9.51], [4.21, 3.69, 10.98], [8.17, 8.85, 9.93], [7.55, 2.73, 1.94], [2.53, 3.09, 5.34], [7.69, 10.53, 1.98]], "O": [[4.28, 4.24, 8.99], [7.42, 9.0, 8.04], [3.33, 6.84, 9.57], [2.05, 7.02, 2.41], [5.15, 9.61, 5.79], [9.52, 0.7, 5.39], [9.69, 10.1, 9.49], [10.76, 4.35, 10.0], [7.7, 4.55, 2.75], [9.49, 8.06, 11.1], [6.84, 7.31, 4.9], [0.17, 6.46, 6.06], [4.31, 3.3, 5.89], [7.27, 10.16, 11.05], [0.54, 6.87, 9.34], [10.89, 8.53, 4.38], [3.37, 10.86, 9.49], [3.04, 1.55, 3.94], [2.17, 1.26, 6.25], [2.43, 4.29, 11.02], [4.92, 5.47, 3.15], [2.87, 7.09, 5.28], [6.07, 0.11, 8.98], [4.79, 8.65, 8.32], [4.39, 9.13, 10.97], [10.92, 5.93, 1.01], [3.76, 0.35, 1.08], [9.46, 3.25, 1.39], [4.5, 10.47, 3.38], [2.15, 9.96, 4.97], [6.32, 0.74, 1.45], [10.77, 9.15, 6.88], [4.5, 7.87, 3.09], [1.62, 4.18, 6.57], [2.34, 2.32, 8.86], [4.85, 2.0, 10.3], [5.68, 1.04, 4.68], [7.28, 0.14, 6.68], [2.02, 8.77, 7.82], [5.34, 5.17, 0.06], [9.46, 10.35, 1.6], [5.98, 2.89, 2.96], [10.7, 4.9, 3.52], [8.85, 6.89, 2.65], [0.97, 10.11, 2.12], [7.61, 2.76, 5.74], [4.29, 0.37, 7.19], [0.69, 11.12, 8.57], [6.94, 7.46, 10.36], [0.64, 1.64, 1.86], [9.94, 1.66, 10.09], [6.48, 4.71, 7.22], [10.12, 3.31, 7.0], [7.94, 2.57, 8.51], [3.78, 2.97, 1.58], [7.56, 10.2, 4.01], [8.59, 5.06, 8.89], [7.2, 2.87, 0.15], [9.38, 7.61, 8.63], [8.89, 5.25, 5.8], [8.49, 5.37, 0.3], [0.67, 2.83, 4.55], [2.58, 4.52, 3.95], [6.75, 8.88, 2.11], [1.47, 9.14, 10.48], [8.25, 1.24, 2.99]]}}, "density": {"method": "The volume that VASP's r²SCAN+rVV10 gave after the learned potential's quench.", "known_error": "It was 4% from the measured density (root mean square) in 45 oxide glasses and dense films.", "g_per_cm3": 6.55}, "thermal_conductivity": {"method": "Calculated by the harmonic theory of Allen and Feldman, in r²SCAN+rVV10 without spin, by our plane-wave PAW DFT code. That relaxed the cell's atoms again at its volume, to 0.003 eV/Å, and found its force constants by perturbation theory, at 500 eV and Γ. They were interpolated to 4×4×4 wavevectors, with the long-ranged forces of the Born charges. A mode's diffusivity sums its couplings to the others by the heat flux, and we gave that sum's delta function a Gaussian's standard deviation of 1 meV, which is four spacings of the lower half of the modes. The modes have Bose–Einstein statistics, and the structure is frozen at every temperature. Anharmonicity, the long free paths of sound waves, any electrons' heat and a film's interfaces are left out.", "known_error": "It usually reads low, and it failed its check on films. For about 55 bulk oxide glasses at room temperature, it gave a median 0.8 of the measured value, and 0.65 to 1.1 for eight in ten. About a quarter of those were measured as diffusivities, which we multiplied by our own heat capacities. For 19 oxide and nitride films the median was 0.8 too, but that range was 0.5 to 1.6, and it predicted the changes between one laboratory's films no better than assuming none. In–Zn and In–Ga–Zn oxides read 0.45 to 0.75, and no oxide of Hf or Zr could be checked. Other temperatures are nearly unchecked, and the cold values can be much lower still, as Si₃N₄'s was at 100 K.", "at_300_k_w_per_m_k": 0.759, "along_x_y_and_z_at_300_k_w_per_m_k": [0.717, 0.791, 0.769], "by_temperature_w_per_m_k": {"100 K": 0.387, "150 K": 0.528, "200 K": 0.631, "250 K": 0.706, "300 K": 0.759, "400 K": 0.825, "500 K": 0.862, "600 K": 0.884}}, "dielectric_response": {"method": "Perturbation theory in r²SCAN+rVV10 by our DFT code, on a shifted 2×2×2 mesh, with the ions' part from the harmonic modes at Γ. One soft mode can dominate that part in a cell.", "known_error": "These weren't themselves checked against measurements. In 356 oxide cells both constants were a median 2% above those of a method in VASP, whose static constant erred by about 25% against measured oxides. That one was 1.6 to 1.8 times too high for five of nine films with much La or Zr, and only 0.4 to 0.6 of the four highest measured constants, those of Nb₂O₅, SrTa₂O₆, LaLuO₃ and a bismuth borate.", "electronic_dielectric_constant": 4.49, "static_dielectric_constant": 25.4, "mean_born_charges_e": {"Hf": 5.01, "La": 4.39, "Nb": 5.84, "O": -2.54}}, "run_times": ["r²SCAN+rVV10 relaxation, perturbation theory with a field and Allen–Feldman sums in our DFT code (99 atoms): 657 s on 16 vCPUs (AMD EPYC)."]}